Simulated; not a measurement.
{"formula": "Rb2MoOBr5", "space_group": "I4mm", "property": "orbital make-up of the electronic states", "method": {"name": "r²SCAN+U+rVV10 (U = 2.7 eV on Mo), with Löwdin's projections of the states", "program": "our DFT code", "known_error": "In our tests on eleven compounds of Cr to Ni, VASP's U, which acts on other orbitals than our DFT code's, gave the d states 1 to 9 points more of the valence edge, in one made the lowest empty state another band's, and moved the d states' centre up by up to 0.4 eV and the anion's p down by up to 0.6 in the five where those were compared, while another choice of orbitals often changes a share by 10 to 60% of itself."}, "notes": ["Our DFT code projects the states on free atoms' orbitals, made orthogonal by Löwdin's method, and our own script averages over energy, so counts and shares are approximate.", "A shell's centre is the mean energy of the middle 80% of its filled states, over all its element's atoms, and its marks are the means around their 10% and 90% points. Its count includes its share of the bonds, so a formally empty shell has one too.", "What a shell has below the lowest energy that is counted, as in the 2s bands of N, O and F, is left out, so its count can be short.", "Energies are from the valence-band top, and states are counted down to −12 eV, or −17 for Rb 4p. A shell may have gaps between its marks, so its centre is a mean and needn't be a level. Weight in a distant band can pull a mark far out, and the centre too.", "The U lowers the filled states of the shell that it acts on and raises the empty ones, so these figures depend on its size.", "The shares of the highest filled and the lowest empty state are means over any states that are degenerate with them. Those within 0.3 eV can differ, since a flatter band nearby can outweigh that state.", "The rest of the states lies in shells that aren't named, such as most elements' outer s, or in no orbital, as between the atoms. Most metals' empty p shells aren't projected on, so their neighbours' counts and shares take in part of that weight.", "These states are calculated without spin–orbit coupling, which would split Br 4p and Rb 4p.", "The remaining notes are on the crystal's structure and ground state.", "r²SCAN+U+rVV10 can choose the wrong magnetic order, or give one to a crystal that really has none.", "A U can give moments to a compound with one d electron that really has none, as it does the metal SrVO₃, and VO₂, whose ions really pair."], "caution": "The crystal's structure or ground state is in some doubt; see the notes after the results.", "structure": {"cell": {"a": 7.427, "c": 9.984}, "sites": [["Rb", "4b", 0, 0.5, 0], ["Mo", "2a", 0, 0, 0.2273], ["O", "2a", 0, 0, 0.0592], ["Br", "2a", 0, 0, 0.4983], ["Br", "8c", 0.2436, 0.2436, 0.2505]], "relaxed_in": "r²SCAN+U+rVV10 (U = 2.7 eV on Mo)", "starting_structure": "a guess, made by putting other elements into another crystal's structure, and relaxing or resizing it with learned potentials"}, "values": {"filled_shells": {"Rb 4p": {"electrons_per_atom": 6.0, "centre_eV": -9.66, "lower_mark_eV": -9.7, "upper_mark_eV": -9.6}, "Mo 4d": {"electrons_per_atom": 4.0, "centre_eV": -4.02, "lower_mark_eV": -4.9, "upper_mark_eV": -1.6}, "O 2p": {"electrons_per_atom": 4.5, "centre_eV": -4.36, "lower_mark_eV": -5.0, "upper_mark_eV": -1.9}, "Br 4p": {"electrons_per_atom": 5.5, "centre_eV": -1.75, "lower_mark_eV": -3.5, "upper_mark_eV": -0.5}}, "shares_within_0.3_eV_of_the_valence_band_top_percent": {"Br 4p": 97, "O 2p": 1, "Mo 4d": 1, "the rest": 1}, "shares_within_0.3_eV_of_the_conduction_band_bottom_percent": {"Mo 4d": 58, "O 2p": 27, "Br 4p": 10, "the rest": 4}, "shares_of_the_highest_filled_state_percent": {"Br 4p": 99, "O 2p": 1}, "shares_of_the_lowest_empty_state_percent": {"Mo 4d": 59, "O 2p": 28, "Br 4p": 7, "the rest": 5}}, "ground_state": {"method": "r²SCAN+U+rVV10", "program": "our DFT code", "energy_above_hull_meV_per_atom": 13, "magnetic_order": "antiferromagnetic"}, "notes_on_the_results": {"notes": ["The highest energy at which Rb 4p holds most of the states is −9.56 eV, and the next band begins 4.40 eV above that.", "The remaining notes are on the crystal's structure and ground state.", "The electrons with a U may settle in several states, and this is the lowest that a search found in this cell.", "The gap in r²SCAN+U+rVV10 may be too narrow, but a U on Mo or W can also open a gap in a crystal that is really a metal."]}, "run_times": {"this_property": ["Our DFT code, r²SCAN+U+rVV10 single point with density of states (18 atoms, 48 k-points, 384-point k-mesh for the density of states, spin-polarised): 4.2 min on 16 vCPUs (Intel Xeon)."]}}